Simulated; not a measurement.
{"formula": "CuSbAsTe", "space_group": "R-3m", "property": "Bader charges", "method": {"name": "r²SCAN+rVV10, with Bader's analysis of the density", "program": "our DFT code", "known_error": "In our tests on over 100 crystals, our DFT code's and VASP's mean charges of an element differed by 0.01 e in the median, and by about 0.3 e at most, in perchlorates, where our DFT code's match a calculation with all the electrons."}, "notes": ["A Bader charge is not an oxidation state: in a salt it's usually smaller, and in an alloy it also counts how the atoms share the space.", "Our own script averages the atoms' charges, and gives any maximum of the density on a bond between two like atoms of a non-metal or metalloid to those atoms.", "Electrons between the atoms, as in an electride, count as an atom's unless the density has a maximum there.", "The values leave out spin–orbit coupling."], "structure": {"cell": {"a": 3.923, "c": 46.64}, "sites": [["Cu", "6c", 0, 0, 0.1815], ["Sb", "6c", 0, 0, 0.3959], ["As", "6c", 0, 0, 0.3019], ["Te", "6c", 0, 0, 0.1262]], "relaxed_in": "r²SCAN+rVV10", "starting_structure": "a calculated one from the Alexandria database"}, "values": {"mean_charges_e": {"Cu": 0.17, "Sb": 0.42, "As": -0.35, "Te": -0.24}, "mean_basin_volumes_Å3": {"Cu": 13.9, "Sb": 29.0, "As": 29.3, "Te": 31.4}}, "ground_state": {"method": "r²SCAN+rVV10", "program": "our DFT code", "energy_above_hull_meV_per_atom": 29, "magnetic_order": "none"}, "run_times": {"this_property": ["Our DFT code, r²SCAN+rVV10 single point with Bader charges (8 atoms, 578 k-points): 38 s on 4 vCPUs (AMD EPYC)."]}}